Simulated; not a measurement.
{"formula": "NiAs2O4", "space_group": "P4_2/mbc", "property": "relaxed structure and formation energy", "method": {"name": "r²SCAN+U (U = 2.4 eV on Ni)", "program": "dft", "known_error": "On oxides and halides with a U in our tests, it missed measured formation enthalpies by 0.03 eV per atom and volumes by 1% on average. Its competing phases and elements may have used any of our builds. Put on one zero, their energies agreed within 0.13 meV per atom in nine of ten, but about one magnetic run in fifty ended in another state."}, "notes": ["A learned potential took the relaxation's first steps, and DFT finished it. No distortion of lower symmetry was looked for, except any that an order of spins or orbitals brings, so the crystal may be unstable against one.", "The hull is built from a list of measured and predicted phases of these elements, in the same method. Most of those were relaxed by a learned potential and then loosely by DFT, which in a few left the potential's cell as it was.", "The energies of the metals with a U, and of O₂, F₂ and Cl₂, each have a shift that is fitted to measured formation enthalpies.", "A label such as O1 counts that element's sites, in the structure's order.", "The formation energy is relative to Ni's fitted energy, black As (not its usual form) and O₂'s fitted energy.", "Our list of phases has no other structure of this formula, so none was compared.", "The relaxed crystal is itself among the listed phases, one from the Materials Project.", "In our tests on oxides of divalent Mn or Ni, the gap in r²SCAN with a U was mostly too narrow, by up to 1.8 eV.", "r²SCAN+U can choose the wrong magnetic order, or give one to a crystal that really has none."], "values": {"formation_energy_eV_per_atom": -1.359, "energy_above_hull_meV_per_atom": 0, "band_gap_eV": 3.17, "gap_is_direct": false, "least_direct_gap_eV": 3.33, "density_g_per_cm3": 4.7, "volume_Å3_per_atom": 13.76, "magnetic_order": "antiferromagnetic", "kind_of_order_is_decided_in_this_method": true, "net_moment_μB_per_formula_unit": 0.0, "dimensions_of_bonding": 3, "is_polar": false, "nearest_neighbours_Å": {"As–O": 1.73, "Ni–O": 2.02}, "neighbours": {"Ni": "6 O (4 at 2.02 and 2 at 2.13 Å) [NiO₆ octahedron, angles 85 to 95°]", "As": "3 O (1 at 1.73 and 2 at 1.86 Å) [AsO₃ trigonal pyramid]", "O1": "2 As at 1.86 Å (124° apart) and 1 Ni at 2.13 Å", "O2": "1 As at 1.73 Å and 2 Ni at 2.02 Å"}, "shortest_distances_of_other_pairs_Å": {"Ni–Ni": 2.82}, "lowest_mixture_of_other_formulas": [{"formula": "As2O3", "space_group": "P2_1/c", "share_of_atoms": 0.714, "formation_energy_eV_per_atom": -1.354, "structure_is_from": "the Materials Project"}, {"formula": "NiO", "space_group": "Fm-3m", "share_of_atoms": 0.286, "formation_energy_eV_per_atom": -1.234, "structure_is_from": "the Materials Project"}], "energy_above_that_mixture_meV_per_atom": -39}, "structure": {"cell": {"a": 8.263, "c": 5.642}, "sites": [["Ni", "4d", 0, 0.5, 0.25], ["As", "8h", 0.1709, 0.1848, 0], ["O", "8g", 0.1823, 0.6823, 0.25], ["O", "8h", 0.1368, 0.3917, 0]], "relaxed_in": "r²SCAN+U (U = 2.4 eV on Ni)", "before_relaxation": {"source": "a calculated one from the Materials Project", "space_group": "P4_2/mbc", "cell": {"a": 8.226, "c": 5.624}, "sites": [["Ni", "4d", 0, 0.5, 0.25], ["As", "8h", 0.1703, 0.1828, 0], ["O", "8g", 0.1812, 0.6812, 0.25], ["O", "8h", 0.1375, 0.392, 0]]}}, "notes_on_the_results": {"notes": ["Through its 6 O, Ni shares edges with 2 Ni, and corners with 8 As. Through its 3 O, As shares corners with 4 Ni and 2 As (As–O–As 124°).", "Occupations of the d shells' natural orbitals, out of 1 for each spin, with U = 2.4 eV on Ni: Ni, majority 1.00 × 3, 0.99 × 2 and minority 1.00 × 3, 0.16, 0.12.", "The band gap is indirect, from M to Γ. The least direct gap lies at Γ."]}, "run_times": {"relaxation_and_ground_state": ["The learned potential PET-OMat, first guess at the structure, which DFT may not use (28 atoms): 9 s on 4 vCPUs (AMD EPYC).", "r²SCAN+U single point, 11 runs (spin-polarised): from 12 s (28 atoms, 16 k-points, light settings) to 61 s (28 atoms, 175 k-points) on 16 vCPUs (Intel Xeon), summing to 5.9 min.", "r²SCAN+U single point, 3 runs (28 atoms, 16 k-points, light settings): from 24 s to 42 s (spin-polarised) on 4 vCPUs (Intel Xeon), summing to 1.7 min.", "r²SCAN+U relaxation (28 atoms, 24 k-points, spin-polarised, 7 steps): 38 s on 16 vCPUs (Intel Xeon).", "r²SCAN+U single point with band energies, 2 runs (28 atoms, 175 k-points, spin-polarised): 77 s (bands at 35 k-points) and 1.8 min (bands at 10 k-points) on 16 vCPUs (Intel Xeon).", "Together these used 2.7 vCPU-hours."]}}